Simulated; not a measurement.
{"series": "Core levels of the products of the adsorption of N2O on Si(100)", "what_changes": "how the surface is ended", "about": "These values are gathered from the members' own records, and the series may have further members that aren't given here. A pair of members is compared in the methods that have both. The methods disagree on it if two put it in opposite orders, each by more than any stated margin, and it's otherwise too close to tell if one is within that margin. Signs are counted likewise. A percentage is null where the mean size is within the margin. Agreement between methods doesn't show that they're right.", "quantities": [{"quantity": "O 1s binding energy from the clean face's vacuum level, in eV", "methods_and_checks": ["Plane-wave PAW DFT in VASP 6.6.1, as the difference of total energies with and without a core hole, corrected on a surface for the hole's periodic images. Each functional takes the same structure, which r²SCAN+rVV10 in our DFT code relaxed, mostly from a learned potential's proposal. Each element's binding energies are tied to one measured line, so the functionals' agreement on their size shows little, and it's their changes between members that test them. The runs have a frozen core, and on our test molecules r²SCAN's 2p shifts of Al, Si, P and S were on average 6 to 7% larger than all-electron PySCF's, by up to 0.6 eV, and some metals' were off by as large a share or more. A small shift whose initial- and final-state parts nearly cancel can be off by a larger one. A member with unlike atoms of an element gives the sort that its note names. Unless the quantity names an element, that atom can be of another element from one member to the next, as the one that binds comes first. Outside metals each face has its own zero, its vacuum level, so a change of binding energy between faces includes that of their potentials, and spectra wouldn't show it as it stands. Members can differ in their site and coverage, and their own records have the known errors."], "members": [{"member": "bare Si(100), with buckled dimers (p(2×2))", "note": "1s of O, bonded to 2 Si of the surface", "r²SCAN": 536.24, "HSE06": 536.15, "PBEsol": 536.23}, {"member": "Si(100)-(2×1), with one Cl on each dimer atom", "note": "1s of O, bonded to 2 Si of the surface", "r²SCAN": 537.07, "HSE06": 537.03, "PBEsol": 537.03}, {"member": "Si(100)-(2×1), with one F on each dimer atom", "note": "1s of O, bonded to 2 Si of the surface", "r²SCAN": 537.86, "HSE06": 537.86, "PBEsol": 537.83}, {"member": "Si(100)-(2×1), with one H on each dimer atom", "note": "1s of O, bonded to 2 Si of the surface", "r²SCAN": 535.99, "HSE06": 535.9, "PBEsol": 536.03}, {"member": "Si(100)-(2×1), with one NH₂ and one H on each dimer, and every NH₂ on the same side of the row", "note": "1s of O, bonded to 2 Si of the surface", "r²SCAN": 535.39, "HSE06": 535.34, "PBEsol": 535.42}, {"member": "Si(100)-(2×1), with one OH and one H on each dimer, and every OH on the same side of the row", "note": "1s of O, bonded to 2 Si of the surface", "r²SCAN": 535.75, "HSE06": 535.71, "PBEsol": 535.78}], "agreement": {"margin": 0.1, "all methods": {"on_each_member's_sign": {"agree": 6, "disagree": 0}, "on_each_pair's_order": {"agree": 15, "disagree": 0}}, "HSE06 against r²SCAN": {"on_each_member's_sign": {"agree": 6, "disagree": 0}, "on_each_pair's_order": {"agree": 15, "disagree": 0}, "mean_difference": -0.0517, "mean_absolute_difference_as_percent_of_the_mean_size": 0.0, "mean_absolute_difference_in_changes_between_members_as_percent_of_their_mean_size": 3.7}, "PBEsol against r²SCAN": {"on_each_member's_sign": {"agree": 6, "disagree": 0}, "on_each_pair's_order": {"agree": 15, "disagree": 0}, "mean_difference": 0.00333, "mean_absolute_difference_as_percent_of_the_mean_size": 0.0, "mean_absolute_difference_in_changes_between_members_as_percent_of_their_mean_size": 3.7}}}, {"quantity": "shift from free N2O's O bonded to N, in eV", "methods_and_checks": ["Plane-wave PAW DFT in VASP 6.6.1, as the difference of total energies with and without a core hole, corrected on a surface for the hole's periodic images. Each functional takes the same structure, which r²SCAN+rVV10 in our DFT code relaxed, mostly from a learned potential's proposal. Each element's binding energies are tied to one measured line, so the functionals' agreement on their size shows little, and it's their changes between members that test them. The runs have a frozen core, and on our test molecules r²SCAN's 2p shifts of Al, Si, P and S were on average 6 to 7% larger than all-electron PySCF's, by up to 0.6 eV, and some metals' were off by as large a share or more. A small shift whose initial- and final-state parts nearly cancel can be off by a larger one. A member with unlike atoms of an element gives the sort that its note names. Unless the quantity names an element, that atom can be of another element from one member to the next, as the one that binds comes first. Outside metals each face has its own zero, its vacuum level, so a change of binding energy between faces includes that of their potentials, and spectra wouldn't show it as it stands. Members can differ in their site and coverage, and their own records have the known errors."], "members": [{"member": "bare Si(100), with buckled dimers (p(2×2))", "note": "1s of O, bonded to 2 Si of the surface; counted from free N2O's O bonded to N", "r²SCAN": -5.56, "HSE06": -5.53, "PBEsol": -5.59}, {"member": "Si(100)-(2×1), with one Cl on each dimer atom", "note": "1s of O, bonded to 2 Si of the surface; counted from free N2O's O bonded to N", "r²SCAN": -4.74, "HSE06": -4.65, "PBEsol": -4.79}, {"member": "Si(100)-(2×1), with one F on each dimer atom", "note": "1s of O, bonded to 2 Si of the surface; counted from free N2O's O bonded to N", "r²SCAN": -3.94, "HSE06": -3.82, "PBEsol": -3.99}, {"member": "Si(100)-(2×1), with one H on each dimer atom", "note": "1s of O, bonded to 2 Si of the surface; counted from free N2O's O bonded to N", "r²SCAN": -5.81, "HSE06": -5.78, "PBEsol": -5.79}, {"member": "Si(100)-(2×1), with one NH₂ and one H on each dimer, and every NH₂ on the same side of the row", "note": "1s of O, bonded to 2 Si of the surface; counted from free N2O's O bonded to N", "r²SCAN": -6.41, "HSE06": -6.35, "PBEsol": -6.4}, {"member": "Si(100)-(2×1), with one OH and one H on each dimer, and every OH on the same side of the row", "note": "1s of O, bonded to 2 Si of the surface; counted from free N2O's O bonded to N", "r²SCAN": -6.05, "HSE06": -5.98, "PBEsol": -6.04}], "agreement": {"margin": 0.1, "all methods": {"on_each_member's_sign": {"agree": 6, "disagree": 0}, "on_each_pair's_order": {"agree": 15, "disagree": 0}}, "HSE06 against r²SCAN": {"on_each_member's_sign": {"agree": 6, "disagree": 0}, "on_each_pair's_order": {"agree": 15, "disagree": 0}, "mean_difference": 0.0667, "mean_absolute_difference_as_percent_of_the_mean_size": 1.2, "mean_absolute_difference_in_changes_between_members_as_percent_of_their_mean_size": 3.9}, "PBEsol against r²SCAN": {"on_each_member's_sign": {"agree": 6, "disagree": 0}, "on_each_pair's_order": {"agree": 15, "disagree": 0}, "mean_difference": -0.015, "mean_absolute_difference_as_percent_of_the_mean_size": 0.5, "mean_absolute_difference_in_changes_between_members_as_percent_of_their_mean_size": 3.4}}}, {"quantity": "N 1s binding energy from the clean face's vacuum level, in eV", "methods_and_checks": ["Plane-wave PAW DFT in VASP 6.6.1, as the difference of total energies with and without a core hole, corrected on a surface for the hole's periodic images. Each functional takes the same structure, which r²SCAN+rVV10 in our DFT code relaxed, mostly from a learned potential's proposal. Each element's binding energies are tied to one measured line, so the functionals' agreement on their size shows little, and it's their changes between members that test them. The runs have a frozen core, and on our test molecules r²SCAN's 2p shifts of Al, Si, P and S were on average 6 to 7% larger than all-electron PySCF's, by up to 0.6 eV, and some metals' were off by as large a share or more. A small shift whose initial- and final-state parts nearly cancel can be off by a larger one. A member with unlike atoms of an element gives the sort that its note names. Unless the quantity names an element, that atom can be of another element from one member to the next, as the one that binds comes first. Outside metals each face has its own zero, its vacuum level, so a change of binding energy between faces includes that of their potentials, and spectra wouldn't show it as it stands. Members can differ in their site and coverage, and their own records have the known errors."], "members": [{"member": "bare Si(100), with buckled dimers (p(2×2))", "note": "1s of N in N2 (which has no bond to the surface), bonded to N; its own record has a doubt. Its energy was slow to settle, probably as electrons drifted into a level that the hole pulls down, so every functional's value may include some or all of that transfer.", "r²SCAN": 405.99, "HSE06": 406.45, "PBEsol": 405.75}, {"member": "Si(100)-(2×1), with one Cl on each dimer atom", "note": "1s of N in N2 (which has no bond to the surface), bonded to N; its own record has a doubt. Its energy was slow to settle, probably as electrons drifted into a level that the hole pulls down, so every functional's value may include some or all of that transfer.", "r²SCAN": 406.71, "HSE06": 407.16, "PBEsol": 406.76}, {"member": "Si(100)-(2×1), with one F on each dimer atom", "note": "1s of N in N2 (which has no bond to the surface), bonded to N; its own record has a doubt. Its energy was slow to settle, probably as electrons drifted into a level that the hole pulls down, so every functional's value may include some or all of that transfer. Its values, but for PBEsol's, are from a second start, which stops sooner, with less transfer of electrons, and where a transfer is real the first may be the better.", "PBEsol": 408.2}, {"member": "Si(100)-(2×1), with one H on each dimer atom", "note": "1s of N in N2 (which has no bond to the surface), bonded to N; its own record has a doubt. Its energy was slow to settle, probably as electrons drifted into a level that the hole pulls down, so every functional's value may include some or all of that transfer.", "r²SCAN": 405.94, "HSE06": 406.47, "PBEsol": 405.86}, {"member": "Si(100)-(2×1), with one NH₂ and one H on each dimer, and every NH₂ on the same side of the row", "note": "1s of N in N2 (which has no bond to the surface), bonded to N; its own record has a doubt. Its energy was slow to settle, probably as electrons drifted into a level that the hole pulls down, so every functional's value may include some or all of that transfer.", "r²SCAN": 405.49, "HSE06": 406.05, "PBEsol": 405.37}, {"member": "Si(100)-(2×1), with one OH and one H on each dimer, and every OH on the same side of the row", "note": "1s of N in N2 (which has no bond to the surface), bonded to N; its own record has a doubt. Its energy was slow to settle, probably as electrons drifted into a level that the hole pulls down, so every functional's value may include some or all of that transfer.", "r²SCAN": 405.78, "HSE06": 406.34, "PBEsol": 405.63}]}, {"quantity": "shift from free N2O's N bonded to N, in eV", "methods_and_checks": ["Plane-wave PAW DFT in VASP 6.6.1, as the difference of total energies with and without a core hole, corrected on a surface for the hole's periodic images. Each functional takes the same structure, which r²SCAN+rVV10 in our DFT code relaxed, mostly from a learned potential's proposal. Each element's binding energies are tied to one measured line, so the functionals' agreement on their size shows little, and it's their changes between members that test them. The runs have a frozen core, and on our test molecules r²SCAN's 2p shifts of Al, Si, P and S were on average 6 to 7% larger than all-electron PySCF's, by up to 0.6 eV, and some metals' were off by as large a share or more. A small shift whose initial- and final-state parts nearly cancel can be off by a larger one. A member with unlike atoms of an element gives the sort that its note names. Unless the quantity names an element, that atom can be of another element from one member to the next, as the one that binds comes first. Outside metals each face has its own zero, its vacuum level, so a change of binding energy between faces includes that of their potentials, and spectra wouldn't show it as it stands. Members can differ in their site and coverage, and their own records have the known errors."], "members": [{"member": "bare Si(100), with buckled dimers (p(2×2))", "note": "1s of N in N2 (which has no bond to the surface), bonded to N; counted from free N2O's N bonded to N; its own record has a doubt. Its energy was slow to settle, probably as electrons drifted into a level that the hole pulls down, so every functional's value may include some or all of that transfer.", "r²SCAN": -2.53, "HSE06": -2.28, "PBEsol": -2.72}, {"member": "Si(100)-(2×1), with one Cl on each dimer atom", "note": "1s of N in N2 (which has no bond to the surface), bonded to N; counted from free N2O's N bonded to N; its own record has a doubt. Its energy was slow to settle, probably as electrons drifted into a level that the hole pulls down, so every functional's value may include some or all of that transfer.", "r²SCAN": -1.8, "HSE06": -1.56, "PBEsol": -1.7}, {"member": "Si(100)-(2×1), with one F on each dimer atom", "note": "1s of N in N2 (which has no bond to the surface), bonded to N; counted from free N2O's N bonded to N; its own record has a doubt. Its energy was slow to settle, probably as electrons drifted into a level that the hole pulls down, so every functional's value may include some or all of that transfer. Its values, but for PBEsol's, are from a second start, which stops sooner, with less transfer of electrons, and where a transfer is real the first may be the better.", "PBEsol": -0.26}, {"member": "Si(100)-(2×1), with one H on each dimer atom", "note": "1s of N in N2 (which has no bond to the surface), bonded to N; counted from free N2O's N bonded to N; its own record has a doubt. Its energy was slow to settle, probably as electrons drifted into a level that the hole pulls down, so every functional's value may include some or all of that transfer.", "r²SCAN": -2.58, "HSE06": -2.26, "PBEsol": -2.6}, {"member": "Si(100)-(2×1), with one NH₂ and one H on each dimer, and every NH₂ on the same side of the row", "note": "1s of N in N2 (which has no bond to the surface), bonded to N; counted from free N2O's N bonded to N; its own record has a doubt. Its energy was slow to settle, probably as electrons drifted into a level that the hole pulls down, so every functional's value may include some or all of that transfer.", "r²SCAN": -3.03, "HSE06": -2.68, "PBEsol": -3.1}, {"member": "Si(100)-(2×1), with one OH and one H on each dimer, and every OH on the same side of the row", "note": "1s of N in N2 (which has no bond to the surface), bonded to N; counted from free N2O's N bonded to N; its own record has a doubt. Its energy was slow to settle, probably as electrons drifted into a level that the hole pulls down, so every functional's value may include some or all of that transfer.", "r²SCAN": -2.74, "HSE06": -2.39, "PBEsol": -2.84}]}, {"quantity": "shift from the substrate's own line, of a surface atom that the species has changed, in eV", "methods_and_checks": ["Plane-wave PAW DFT in VASP 6.6.1, as the difference of total energies with and without a core hole, corrected on a surface for the hole's periodic images. Each functional takes the same structure, which r²SCAN+rVV10 in our DFT code relaxed, mostly from a learned potential's proposal. Each element's binding energies are tied to one measured line, so the functionals' agreement on their size shows little, and it's their changes between members that test them. The runs have a frozen core, and on our test molecules r²SCAN's 2p shifts of Al, Si, P and S were on average 6 to 7% larger than all-electron PySCF's, by up to 0.6 eV, and some metals' were off by as large a share or more. A small shift whose initial- and final-state parts nearly cancel can be off by a larger one. A member with unlike atoms of an element gives the sort that its note names. Unless the quantity names an element, that atom can be of another element from one member to the next, as the one that binds comes first. Outside metals each face has its own zero, its vacuum level, so a change of binding energy between faces includes that of their potentials, and spectra wouldn't show it as it stands. Members can differ in their site and coverage, and their own records have the known errors."], "members": [{"member": "bare Si(100), with buckled dimers (p(2×2))", "note": "2p3/2 of surface Si bonded to 2 Si, and to O of the species; its own record has a doubt. Its energy was slow to settle, probably as electrons drifted into a level that the hole pulls down, so every functional's value may include some or all of that transfer.", "HSE06": 1.28, "PBEsol": 1.04}, {"member": "Si(100)-(2×1), with one Cl on each dimer atom", "note": "2p3/2 of surface Si bonded to Cl and 2 Si, and to O of the species", "r²SCAN": 1.71, "HSE06": 1.68, "PBEsol": 1.53}, {"member": "Si(100)-(2×1), with one F on each dimer atom", "note": "2p3/2 of surface Si bonded to F and 2 Si, and to O of the species", "r²SCAN": 1.97, "HSE06": 1.93, "PBEsol": 1.76}, {"member": "Si(100)-(2×1), with one H on each dimer atom", "note": "2p3/2 of surface Si bonded to H and 2 Si, and to O of the species", "r²SCAN": 1.19, "PBEsol": 1.04}, {"member": "Si(100)-(2×1), with one NH₂ and one H on each dimer, and every NH₂ on the same side of the row", "note": "2p3/2 of surface Si bonded to N and 2 Si, and to O of the species", "r²SCAN": 1.45, "HSE06": 1.4, "PBEsol": 1.27}, {"member": "Si(100)-(2×1), with one OH and one H on each dimer, and every OH on the same side of the row", "note": "2p3/2 of surface Si bonded to O and 2 Si, and to O of the species", "r²SCAN": 1.71, "HSE06": 1.67, "PBEsol": 1.52}]}]}